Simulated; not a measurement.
{"formula": "BaSrMgAsP", "space_group": "Cmc2_1", "property": "orbital make-up of the electronic states", "method": {"name": "r²SCAN+rVV10, with Löwdin's projections of the states", "program": "our DFT code", "known_error": "In our tests on 61 crystals, our DFT code and VASP agreed within 0.05 eV on a centre and 1 point on a share nine times in ten, but another choice of orbitals often changes a share by 10 to 60% of itself, and typically moves a centre by 0.1 eV, or by 0.3 for an early metal's d and 0.7 for a metal's p."}, "notes": ["Our DFT code projects the states on free atoms' orbitals, made orthogonal by Löwdin's method, and our own script averages over energy, so counts and shares are approximate.", "A shell's centre is the mean energy of the middle 80% of its filled states, over all its element's atoms, and its marks are the means around their 10% and 90% points. Its count includes its share of the bonds, so a formally empty shell has one too.", "Energies are from the valence-band top, and states are counted down to −17 eV. A shell may have gaps between its marks, so its centre is a mean and needn't be a level. Weight in a distant band can pull a mark far out, and the centre too.", "The shares of the highest filled and the lowest empty state are means over any states that are degenerate with them. Those within 0.3 eV can differ, since a flatter band nearby can outweigh that state.", "The rest of the states lies in shells that aren't named, such as most elements' outer s, or in no orbital, as between the atoms. Most metals' empty p shells aren't projected on, so their neighbours' counts and shares take in part of that weight.", "The empty d shells of Ba and Sr are projected on for the shares, and not for the counts.", "The d shells of Ba and Sr are wide enough to take in part of the neighbours' states, so their weight in the filled states can be too high.", "These states are calculated without spin–orbit coupling, which would split Ba 5p.", "The remaining notes are on the crystal's structure and ground state.", "The gap in r²SCAN+rVV10 is typically 20 to 30% too narrow, by our tests."], "values": {"filled_shells": {"Ba 5p": {"electrons_per_atom": 6.0, "centre_eV": -13.0, "lower_mark_eV": -13.2, "upper_mark_eV": -12.1}, "As 4s": {"electrons_per_atom": 1.8, "centre_eV": -9.27, "lower_mark_eV": -10.3, "upper_mark_eV": -8.7}, "As 4p": {"electrons_per_atom": 5.0, "centre_eV": -1.26, "lower_mark_eV": -2.7, "upper_mark_eV": -0.5}, "P 3p": {"electrons_per_atom": 4.9, "centre_eV": -1.55, "lower_mark_eV": -2.9, "upper_mark_eV": -0.7}}, "shares_within_0.3_eV_of_the_valence_band_top_percent": {"As 4p": 69, "Ba 5d": 11, "P 3p": 9, "Sr 4d": 7, "the rest": 4}, "shares_within_0.3_eV_of_the_conduction_band_bottom_percent": {"Ba 5d": 40, "Sr 4d": 37, "As 4p": 5, "P 3p": 2, "As 4s": 1, "the rest": 14}, "shares_of_the_highest_filled_state_percent": {"As 4p": 75, "Ba 5d": 10, "P 3p": 8, "Sr 4d": 5, "the rest": 3}, "shares_of_the_lowest_empty_state_percent": {"Ba 5d": 46, "Sr 4d": 38, "As 4p": 3, "P 3p": 2, "the rest": 10}}, "structure": {"cell": {"a": 4.392, "b": 16.249, "c": 8.208}, "sites": [["Ba", "4a", 0, 0.0529, 0], ["Sr", "4a", 0, 0.2043, 0.3456], ["Mg", "4a", 0, 0.4018, 0.1406], ["As", "4a", 0, 0.4423, 0.8102], ["P", "4a", 0, 0.1774, 0.708]], "relaxed_in": "r²SCAN+rVV10", "starting_structure": "a calculated one from the Open Quantum Materials Database"}, "ground_state": {"method": "r²SCAN+rVV10", "program": "our DFT code", "energy_above_hull_meV_per_atom": 46, "magnetic_order": "none"}, "notes_on_the_results": {"notes": ["The highest energy at which Ba 5p holds most of the states is −12.73 eV, and the next band begins 2.80 eV above that."]}, "run_times": {"this_property": ["Our DFT code, r²SCAN+rVV10 single point with density of states, 2 runs (10 atoms, 108 k-points, 1,183-point k-mesh for the density of states): 55 to 56 s each on 16 vCPUs (AMD EPYC).", "Of these, the runs added for the analysis of the shells (methods run: r²SCAN+rVV10) used 15 vCPU-minutes.", "Of these, the runs added for the analysis of the band edges (methods run: r²SCAN+rVV10) used 15 vCPU-minutes.", "A calculation may also rest on runs that weren't added for it."]}}